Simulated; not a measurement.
{"formula": "La8Bi3SbTe4", "space_group": "R-3m", "property": "optical response and colour of a metal", "method": {"name": "r²SCAN+rVV10", "program": "dft", "known_error": "In our tests on 21 metals, its reflectance near 633 nm missed the measured one by 4 percentage points in the median, but by 19 to 28 in copper, TiN and AuAl₂, and in an earlier test by 38 in VN."}, "notes": ["The spectrum is that of independent particles, without local fields or spin–orbit coupling. The free electrons' damping isn't calculated, but taken as 0.1 eV. The transitions between bands are smeared by 0.1 eV, and their lifetimes, which would smooth peaks and dips, are left out.", "A reflectance is a flat surface's at normal incidence, and the colour is that of its mirror reflection in daylight. They and ε are means over polarisations. The film is free-standing and has that mean ε, and the sunlight is AM1.5G. The sphere is far smaller than the wavelength, and a value for a range is a mean over photon energy.", "r²SCAN+rVV10 misplaces the f levels of La, so the transitions from or to them are unreliable.", "The lowest plasmon is taken as the first energy at which ε₁ rises through zero with an ε₂ under 2, or under 5 if that zero is sharp. The strongest peak of energy loss can lie far higher."], "structure": {"cell": {"a": 9.26, "c": 22.544}, "sites": [["La", "6c", 0, 0, 0.2494], ["La", "18h", 0.165, 0.835, 0.582], ["Bi", "9d", 0.5, 0, 0.5], ["Sb", "3b", 0, 0, 0.5], ["Te", "3a", 0, 0, 0], ["Te", "9e", 0.5, 0, 0]], "relaxed_in": "r²SCAN+rVV10", "starting_structure": "a calculated one from the Alexandria database"}, "values": {"unscreened_plasma_energy_of_free_electrons_eV": 3.64, "least_unscreened_plasma_energy_over_polarisations_eV": 3.57, "polarisation_of_plasmon_and_onset": "none, as they are those of the mean ε", "lowest_plasmon_eV": 1.18, "interband_onset_eV": null, "width_of_clear_window_above_plasmon_eV": 0.21, "reflectance_percent": {"450 nm": 34, "550 nm": 31, "633 nm": 30, "650 nm": 29}, "permittivity_at_633_nm": {"ε1": 8.7, "ε2": 5.9}, "interband_ε2": {"0.5 eV": 1.8, "0.75 eV": 0.62, "1 eV": 0.36, "1.25 eV": 0.54, "1.5 eV": 1.5, "2 eV": 6.0, "3 eV": 9.3, "5 eV": 10}, "colour_CIELAB": {"L*": 63, "a*": -1, "b*": -4, "C*": 4}, "sunlight_absorbed_by_an_opaque_piece_percent": 62, "daylight_through_a_10_nm_film_percent": 48, "width_of_hyperbolic_range_eV": 0.0, "absorption_of_a_small_sphere_in_water_um2_per_um3": {"400 to 700 nm": 11, "700 to 1350 nm": 13}, "mean_interband_ε2_from_800_to_2500_nm": 0.78}, "ground_state": {"method": "r²SCAN+rVV10", "program": "dft", "energy_above_hull_meV_per_atom": 3, "magnetic_order": "none"}, "notes_on_the_results": {"notes": ["The free electrons' plasma energy is 3.64 eV (3.6 across c and 3.8 along c). With the transitions between bands, the lowest plasmon lies at 1.18 eV, where the mean ε₁ rises through zero and ε₂, with the free electrons' part, is 1.2. By axis, the lowest plasmons are: 1.17 eV across c and 1.19 eV along c.", "Up to 8 eV, the mean ε₂ of the transitions between bands has local peaks of 11 at 3.8 eV and 10 at 5.0 eV. It is already over 1 at 0.3 eV, the lowest energy that is looked at, so no onset is given. But it falls under 1 higher up. Counting only energies below 5 eV, it stays there longest from 0.63 eV, and that stretch ends at 1.39 eV. It stays under 1 from the plasmon up to 1.39 eV, which is a clear window of 0.21 eV.", "Between 0.5 and 5 eV, a small sphere of it in water absorbs with its most prominent peak at 1.05 eV, where its cross-section for each volume is 75 μm² per μm³ and ε is −3.7 + 1.5i for the polarisation that absorbs most. The sphere's plasmon needs ε₁ near −3.5 and a small ε₂.", "From 5.75 eV to 5.88 eV, ε₁ is negative for one polarisation and positive for another, and that is the widest of several such stretches. But to count as hyperbolic it has to be larger in size than ε₂ in both, and no such range is 0.05 eV wide. Within that stretch it comes nearest at 5.80 eV, where ε is −0.53 + 8.6i across c and 0.25 + 7.7i along c."]}, "run_times": {"this_property": ["r²SCAN+rVV10 single point with independent-particle optics (16 atoms, 5×5×5 k-mesh, 351 bands, k·p interpolation between the k-points): 81 s on 16 vCPUs (AMD EPYC)."]}}